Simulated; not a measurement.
{"step": "CH3CH2C(C)O* + O* → CH3CHC(C)O* + OH*", "face": "Mo(321)", "about": "Part of a network of reactions for the thermal atomic layer deposition of Mo on itself. The slab was cut from the crystal at rev-vdW-DF2's lattice (a = 3.149 Å), and is 8.2 Å thick, with its lowest 45% of atoms held. It has narrow (110) terraces, between close-packed steps. In rev-vdW-DF2's tests of this slab with Cl, CO and an adatom, a finer k-mesh than the energies' moved an energy of adsorption by up to 0.02 eV (0.9%), a wider cell (where the site was the same) by 0.010 eV (0.5%), and more held layers by 0.007 eV (0.4%), where the percentages are of those energies' mean size.", "method": "Plane-wave PAW DFT in our DFT code. rev-vdW-DF2 made the structures and vibrations, from starts that learned potentials proposed, and r²SCAN+rVV10, optB88-vdW and RPBE are single points on those structures. optB88-vdW is close kin to rev-vdW-DF2, so their agreement shows little, and RPBE has no dispersion, so it binds large fragments too weakly. A star marks what is adsorbed. Each fragment is alone in its cell on a clean face, where a film that grows is crowded and rough. Energies are electronic, with no zero-point energy unless they say so. The slab is Mo66, with its lowest 30 atoms held, in a cell of 1.11 nm² by 25 Å, with a dipole correction. Its k-mesh is 2×2 shifted for structures and 3×3 for energies, which are extrapolated from a Gaussian smearing of 0.2 eV. Each energy had a search for lower electronic states. rev-vdW-DF2's also tested for a magnet, and the other methods have spin only where it found one. Wavenumbers are with the slab held still, so by the reduced mass the stretch of a bond to one of its atoms is too low, by up to about half where that atom is much the lighter. Reactants and products are each at their lowest found, and apart, from runs that aren't among those timed here. Atoms count as bonded within 1.22 times the sum of their covalent radii plus 0.1 Å, and hollows of different stacking aren't told apart.", "search": "The learned potential PET-MAD began 18 scans and 40 guesses with the bonds half made, and refined the lowest, which it also tried at 24 other places. Another learned potential climbed from 32 copies of the lowest tops. DFT tried 4 of the lowest paths, and a lower one may exist. Moves between sites and conformers are taken to be faster than the step. One calculator jumped between all these structures, which is the likely cause of any warning on its trajectory's energy.", "known_errors": ["Against 15 barriers of small molecules on Ru, Rh, Ir and NiAl, derived from measurements (three are those of functionals that match molecular beams, one of them RPBE), the mean absolute error was 0.41 eV (46% of the mean size) in rev-vdW-DF2, 0.50 (55%) in r²SCAN+rVV10, 0.35 (39%) in optB88-vdW and 0.16 (18%) in RPBE. On average rev-vdW-DF2 put the 7 from the gas 0.56 eV (77%) too low, the 5 splittings on the surface 0.29 eV (31%) too low and the 3 recombinations 0.28 eV (22%) too high. In rev-vdW-DF2, 29 differences between them of over 0.2 eV (0.87 on average) were 58% off, and 86% had the right sign. So rev-vdW-DF2 missed our pass mark (0.2 eV and 25%, with differences under 50% off and 85% right in sign). RPBE met it. Trends between faces are barely tested. No measured case had a halogen, a precursor or a large ligand, or was on Mo or a silicide.", "A random 162 steps were searched again on PET-MAD alone, about three times as hard and from another seed. In rev-vdW-DF2 its top was over 0.1 eV lower (about 14% of a typical barrier) in 24, and that much higher in 11. Only 10 of the lower ones were converged saddles that lead to the products, and those were at most 0.5 eV lower.", "As a test of the program alone, VASP made r²SCAN+rVV10 single points on the same structures for 1099 steps of smaller fragments without spin. Its barriers differed from our DFT code's by a mean 0.004 eV (0.6% of their mean size), and by at most 0.03."], "outcome": "The top is a saddle that was converged on DFT's forces, with a negative curvature along its mode. DFT relaxations from its two sides gave the structures before and after it. Those could stop at 0.05 eV/Å, so either may be a shelf and no true minimum.", "top_above_the_reactants_eV": {"rev-vdW-DF2": 1.31, "r²SCAN+rVV10": 1.36, "optB88-vdW": 1.32, "RPBE": 1.45, "range": "0.14 eV, 10% of their mean size (0.05 eV without RPBE)"}, "reaction_energy_eV": {"rev-vdW-DF2": 0.54, "r²SCAN+rVV10": 0.53, "optB88-vdW": 0.58, "RPBE": 0.7, "range": "0.17 eV, 29% of their mean size (0.05 eV without RPBE)", "signs": "agree"}, "rates": {"about": "By transition-state theory, at kT/h over the highest in free energy of the top and the two sides, with no tunnelling, diffusion or count of equivalent paths. Where two fragments meet, a constant is per site, and is to be multiplied by both coverages. The adsorbate's atoms vibrate harmonically on a rigid slab, with imaginary modes and those under 50 cm⁻¹ raised to that, which understates the entropy of what is loosely bound.", "°C": [200, 300, 400], "forward": {"rev-vdW-DF2_zero_point_change_to_the_top_eV": -0.16, "rev-vdW-DF2_prefactor_over_the_top_at_300_°C_per_s": "5.4e+12", "log10_rate_constant_per_s": {"rev-vdW-DF2": [0.4, 2.6, 4.1], "r²SCAN+rVV10": [-0.1, 2.1, 3.8], "optB88-vdW": [0.3, 2.5, 4.1], "RPBE": [-1.1, 1.4, 3.1], "range": [1.5, 1.2, 1.0], "range_without_RPBE": [0.5, 0.5, 0.3]}}, "backward": {"rev-vdW-DF2_zero_point_change_to_the_top_eV": -0.1, "rev-vdW-DF2_prefactor_over_the_top_at_300_°C_per_s": "1.5e+13", "log10_rate_constant_per_s": {"rev-vdW-DF2": [6.0, 7.3, 8.2], "r²SCAN+rVV10": [5.3, 6.7, 7.7], "optB88-vdW": [6.4, 7.6, 8.4], "RPBE": [6.3, 7.5, 8.4], "range": [1.1, 0.9, 0.7], "range_without_RPBE": [1.1, 0.9, 0.7]}}}, "in_rev-vdW-DF2": {"apart": {"CH3CH2C(C)O*": "C to 4 Mo; C to 1 Mo; O to 2 Mo", "O*": "O to 3 Mo", "CH3CHC(C)O*": "C to 3 Mo; C to 2 Mo; O to 1 Mo; C to 1 Mo (×2); H to 1 Mo", "OH*": "O to 2 Mo"}, "along_the_path": {"before": {"eV_against_the_top_on_the_structures_mesh": -1.03, "parting_C4–H6_Å": 1.1, "forming_H6–O11_Å": 2.69, "bonded": "C to 4 Mo; C to 1 Mo; O to 2 Mo (×2)"}, "top": {"eV_against_the_top_on_the_structures_mesh": 0.0, "parting_C4–H6_Å": 1.45, "forming_H6–O11_Å": 1.22, "bonded": "C to 4 Mo; C to 1 Mo; O to 2 Mo (×2)"}, "after": {"eV_against_the_top_on_the_structures_mesh": -0.41, "parting_C4–H6_Å": 3.08, "forming_H6–O11_Å": 0.98, "bonded": "C to 4 Mo; O to 2 Mo (×2)"}}, "at_the_top": {"bonds_to_the_slab_Å": {"C1–Mo(s)": [2.07, 2.14, 2.58, 2.59], "C2–Mo(s)": [2.66], "O3–Mo(s)": [2.07, 2.24], "O11–Mo(s)": [1.98, 2.06]}, "own_bonds_Å": {"C1–C2": 1.45, "C2–O3": 1.39, "C2–C4": 1.41, "C4–C7": 1.5, "H6–O11": 1.22}, "bader_charge_e": -2.24, "bader_charges_e": {"C1": -0.86, "C2": 0.45, "O3": -1.11, "C4": -0.12, "C7": 0.03, "O11": -1.08}, "work_function_eV": {"clean": 4.45, "with_it": 4.37}, "d_band_centre_of_the_bonded_atoms_when_clean_eV": -0.19, "largest_move_of_a_slab_atom_Å": 0.12, "wavenumbers_cm-1": "1415i 84 104 139 171 211 222 261 319 323 405 423 593 608 615 621 821 865 1006 1022 1025 1111 1181 1280 1295 1358 1412 1418 1463 2869 2926 3001 3020", "structure_Å": "C1 0.00 0.00 0.23; C2 -0.45 -0.56 1.49; O3 -1.76 -1.00 1.52; C4 0.33 -0.97 2.59; H5 -0.26 -1.15 3.50; H6 0.32 -2.34 2.14; C7 1.75 -0.53 2.79; H8 2.20 -1.03 3.65; H9 2.37 -0.77 1.90; H10 1.84 0.56 2.94; O11 0.00 -3.36 1.55; Mo(s) -1.27 0.02 -1.49; Mo(s) 0.75 -1.84 -1.43; Mo(s) 1.76 0.58 -0.69; Mo(s) -0.25 2.41 -0.67; Mo(s) -1.29 -2.67 0.10; Mo(s) -3.25 -0.76 0.10; Mo(s) 0.76 -4.51 0.12"}}, "run_times": ["a search for a fragment's poses with the learned potential PET-MAD (76 atoms): 670 s on 16 vCPUs (AMD EPYC).", "a search for a step's saddles with the learned potential PET-MAD (77 atoms): 493 s on 16 vCPUs (AMD EPYC).", "rev-vdW-DF2 search for a saddle and its ends in our DFT code, with the learned potential PET-MAD choosing the steps, 2 runs (77 atoms): 428 to 1,729 s each on 16 vCPUs (AMD EPYC, Intel Xeon).", "rev-vdW-DF2 relaxation of a slab in our DFT code (66 atoms): 29 s on 16 vCPUs (AMD EPYC).", "rev-vdW-DF2 single point on a slab in our DFT code, with a search for lower electronic states, 3 runs (66 to 77 atoms): 16 to 307 s each on 16 vCPUs (AMD EPYC).", "r²SCAN+rVV10 single point on a slab in our DFT code, with a search for lower electronic states, 2 runs (66 to 77 atoms): 117 to 651 s each on 16 vCPUs (AMD EPYC, Intel Xeon).", "optB88-vdW single point on a slab in our DFT code, with a search for lower electronic states, 2 runs (66 to 77 atoms): 36 to 84 s each on 16 vCPUs (AMD EPYC, Intel Xeon).", "RPBE single point on a slab in our DFT code, with a search for lower electronic states, 2 runs (66 to 77 atoms): 34 to 55 s each on 16 vCPUs (AMD EPYC).", "searches for saddles and their ends with a learned potential, and not DFT (77 atoms): 23 s on one shared H100.", "rev-vdW-DF2 force constants of an adsorbate by finite differences in our DFT code, 2 runs (77 atoms): 705 to 838 s each on 16 vCPUs (AMD EPYC)."]}